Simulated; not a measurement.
{"formula": "C16H13BN2", "space_group": "P2_1", "property": "electric field gradients and quadrupole couplings", "method": {"name": "r²SCAN+rVV10", "program": "dft", "known_error": "In our tests on 74 crystals, 83 quadrupole couplings of various elements lay typically 10% from the measured ones, and within 25% four times in five, though small ones can be far off."}, "notes": ["The gradients are for atoms at rest. Vzz is the tensor's principal value of largest size. A coupling is the size of eQVzz/h, for the isotope's tabulated quadrupole moment Q (Stone, IAEA, INDC(NDS)-0833, 2021). A site's number counts its element's sites in the structure's order.", "Our tests had no ²H, and no ¹⁴N in a molecule. Where water or a CH₃, NH₃ or NH₄ group turns, a measured coupling is an average, and can be far smaller.", "The remaining notes are on the crystal's structure and ground state.", "In a crystal of molecules, the gap in r²SCAN+rVV10 was typically 35 to 45% narrower than by G₀W₀ in our tests."], "caution": "Some of these results are doubtful; see the notes after them.", "values": {"sites": {"C1": {"Vzz_1e21_V_per_m2": 3.15, "asymmetry": 0.09}, "C2": {"Vzz_1e21_V_per_m2": 3.24, "asymmetry": 0.08}, "C3": {"Vzz_1e21_V_per_m2": 2.9, "asymmetry": 0.19}, "C4": {"Vzz_1e21_V_per_m2": 3.18, "asymmetry": 0.11}, "C5": {"Vzz_1e21_V_per_m2": 3.19, "asymmetry": 0.15}, "C6": {"Vzz_1e21_V_per_m2": 3.46, "asymmetry": 0.4}, "C7": {"Vzz_1e21_V_per_m2": 1.81, "asymmetry": 0.5}, "C8": {"Vzz_1e21_V_per_m2": 3.09, "asymmetry": 0.2}, "C9": {"Vzz_1e21_V_per_m2": 1.87, "asymmetry": 0.48}, "C10": {"Vzz_1e21_V_per_m2": 2.94, "asymmetry": 0.25}, "C11": {"Vzz_1e21_V_per_m2": 1.41, "asymmetry": 0.35}, "C12": {"Vzz_1e21_V_per_m2": 3.15, "asymmetry": 0.18}, "C13": {"Vzz_1e21_V_per_m2": 1.73, "asymmetry": 0.28}, "C14": {"Vzz_1e21_V_per_m2": -2.92, "asymmetry": 0.49}, "C15": {"Vzz_1e21_V_per_m2": -2.85, "asymmetry": 0.47}, "C16": {"Vzz_1e21_V_per_m2": 1.36, "asymmetry": 0.45}, "H1": {"Vzz_1e21_V_per_m2": 2.93, "asymmetry": 0.06, "isotope": "2H", "quadrupole_coupling_size_MHz": 0.203, "highest_NQR_line_MHz": 0.155}, "H2": {"Vzz_1e21_V_per_m2": 2.85, "asymmetry": 0.08, "isotope": "2H", "quadrupole_coupling_size_MHz": 0.197, "highest_NQR_line_MHz": 0.151}, "H3": {"Vzz_1e21_V_per_m2": 2.9, "asymmetry": 0.09, "isotope": "2H", "quadrupole_coupling_size_MHz": 0.2, "highest_NQR_line_MHz": 0.155}, "H4": {"Vzz_1e21_V_per_m2": 2.87, "asymmetry": 0.06, "isotope": "2H", "quadrupole_coupling_size_MHz": 0.198, "highest_NQR_line_MHz": 0.152}, "H5": {"Vzz_1e21_V_per_m2": 2.85, "asymmetry": 0.05, "isotope": "2H", "quadrupole_coupling_size_MHz": 0.197, "highest_NQR_line_MHz": 0.15}, "H6": {"Vzz_1e21_V_per_m2": 2.85, "asymmetry": 0.05, "isotope": "2H", "quadrupole_coupling_size_MHz": 0.197, "highest_NQR_line_MHz": 0.151}, "H7": {"Vzz_1e21_V_per_m2": 2.95, "asymmetry": 0.08, "isotope": "2H", "quadrupole_coupling_size_MHz": 0.204, "highest_NQR_line_MHz": 0.157}, "H8": {"Vzz_1e21_V_per_m2": 2.82, "asymmetry": 0.07, "isotope": "2H", "quadrupole_coupling_size_MHz": 0.195, "highest_NQR_line_MHz": 0.15}, "H9": {"Vzz_1e21_V_per_m2": 3.66, "asymmetry": 0.16, "isotope": "2H", "quadrupole_coupling_size_MHz": 0.253, "highest_NQR_line_MHz": 0.199}, "H10": {"Vzz_1e21_V_per_m2": 2.92, "asymmetry": 0.1, "isotope": "2H", "quadrupole_coupling_size_MHz": 0.202, "highest_NQR_line_MHz": 0.156}, "H11": {"Vzz_1e21_V_per_m2": 2.89, "asymmetry": 0.06, "isotope": "2H", "quadrupole_coupling_size_MHz": 0.2, "highest_NQR_line_MHz": 0.153}, "H12": {"Vzz_1e21_V_per_m2": 2.9, "asymmetry": 0.09, "isotope": "2H", "quadrupole_coupling_size_MHz": 0.2, "highest_NQR_line_MHz": 0.155}, "H13": {"Vzz_1e21_V_per_m2": 3.72, "asymmetry": 0.15, "isotope": "2H", "quadrupole_coupling_size_MHz": 0.257, "highest_NQR_line_MHz": 0.203}, "B": {"Vzz_1e21_V_per_m2": 2.84, "asymmetry": 0.34, "Vzz_axis": "at 89° to its shortest bond (to N)", "isotope": "11B", "quadrupole_coupling_size_MHz": 2.78, "highest_NQR_line_MHz": 1.42}, "N1": {"Vzz_1e21_V_per_m2": -5.5, "asymmetry": 0.84, "isotope": "14N", "quadrupole_coupling_size_MHz": 2.72, "highest_NQR_line_MHz": 2.61}, "N2": {"Vzz_1e21_V_per_m2": -5.86, "asymmetry": 0.81, "isotope": "14N", "quadrupole_coupling_size_MHz": 2.89, "highest_NQR_line_MHz": 2.76}}}, "structure": {"cell": {"a": 10.722, "b": 5.34, "c": 11.352, "beta": 115.92}, "sites": [["C", "2a", 0.0048, -0.0104, 0.2626], ["C", "2a", 0.0544, 0.3996, 0.4267], ["C", "2a", 0.0734, 0.8739, 0.6814], ["C", "2a", 0.0984, 0.6684, 0.7642], ["C", "2a", 0.1324, 0.0174, 0.3704], ["C", "2a", 0.1605, 0.2233, 0.4548], ["C", "2a", 0.1822, 0.7147, 0.1019], ["C", "2a", 0.2055, 0.525, 0.191], ["C", "2a", 0.274, 0.0697, 0.0222], ["C", "2a", 0.2917, 0.8752, 0.1127], ["C", "2a", 0.3373, 0.4858, 0.2941], ["C", "2a", 0.3835, 0.2204, 0.0362], ["C", "2a", 0.4258, 0.8387, 0.2184], ["C", "2a", 0.4468, 0.6394, 0.3082], ["C", "2a", 0.4632, 0.5, 0.7684], ["C", "2a", 0.485, 0.6885, 0.8591], ["H", "2a", 0.0127, 0.3302, 0.8014], ["H", "2a", 0.0707, 0.5629, 0.4886], ["H", "2a", 0.0801, 0.743, 0.0218], ["H", "2a", 0.1219, 0.4004, 0.1822], ["H", "2a", 0.1524, 1.0165, 0.702], ["H", "2a", 0.1964, 0.6499, 0.8506], ["H", "2a", 0.172, 0.0987, 0.9425], ["H", "2a", 0.2106, 0.8748, 0.3866], ["H", "2a", 0.2591, 0.5788, 0.6585], ["H", "2a", 0.3553, 0.3303, 0.3608], ["H", "2a", 0.3695, 0.3697, 0.9669], ["H", "2a", 0.4011, 0.814, 0.8485], ["H", "2a", 0.411, 0.9544, 0.5337], ["B", "2a", 0.3062, 0.2615, 0.5717], ["N", "2a", 0.3348, 0.4612, 0.6629], ["N", "2a", 0.4207, 0.1028, 0.5923]], "relaxed_in": "r²SCAN+rVV10", "starting_structure": "a measured one from the Crystallography Open Database"}, "ground_state": {"method": "r²SCAN+rVV10", "program": "dft", "energy_above_hull_meV_per_atom": 155, "magnetic_order": "none"}, "notes_on_the_results": {"notes": ["By Löwdin's projections, B's p orbital along the axis of Vzz holds 0.54 electrons, and the two across it 0.72 each on average. These counts move charge from anions to cations, so they compare only between sites with like neighbours, and to about 0.03 electron. In our tests an imbalance of under 0.2 electron followed the gradient poorly.", "Where the asymmetry is near 1, Vzz's sign and axis say little.", "The remaining notes are on the crystal's structure and ground state.", "Its volume ends 6% smaller than in the measured structure from which it began. The calculation leaves out thermal and zero-point expansion."]}, "run_times": {"this_property": ["r²SCAN+rVV10 single point with electric field gradients (64 atoms, 64 k-points): 26 s on 16 vCPUs (AMD EPYC).", "r²SCAN+rVV10 single point (64 atoms, 64 k-points): 40 s on 16 vCPUs (AMD EPYC).", "Together these used 18 vCPU-minutes."]}}